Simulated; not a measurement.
{"formula": "TiNi4Ir", "space_group": "F-43m", "property": "electric field gradients and quadrupole couplings", "method": {"name": "r²SCAN", "program": "our DFT code", "known_error": "In our tests on 74 crystals, none a known magnet or with a U, 83 quadrupole couplings lay typically 10% from the measured ones, but small ones can be far off, and in four salts with nearly degenerate d orbitals Fe's Mössbauer splittings were mostly 1.6 to 3 times too large."}, "notes": ["The gradients are for atoms at rest. Vzz is the tensor's principal value of largest size. A coupling is the size of eQVzz/h, for the isotope's tabulated quadrupole moment Q (Stone, IAEA, INDC(NDS)-0833, 2021).", "Spin–orbit coupling is left out, which can move the gradients at and beside Ir. In our tests it moved some heavy elements' by next to nothing, and Bi's in Bi₂Se₃ by over half.", "The gradient at Ni is less sure than the known error says. In our repeats of gradients over 0.3 × 10²¹ V/m² that passed our other checks, our DFT code's and VASP's sizes differed by over a quarter at 17 of 48 sites of Ni and 12 of 44 of Ir, against 4% of all others.", "The gradients are those of the magnetic state, whose order, uneven filling of the orbitals or slight distortion can give a site a gradient or an asymmetry that the structure's symmetry forbids. Where it makes a site's atoms differ, the largest is given. An NQR line leaves out the hyperfine field of that order, which would split it."], "caution": "The crystal's structure or ground state is in some doubt; see the notes after the results.", "values": {"sites": {"Ti": {"Vzz_1e21_V_per_m2": 0.0}, "Ni": {"Vzz_1e21_V_per_m2": 1.24, "asymmetry": 0.0, "Vzz_axis": "along ⟨111⟩", "isotope": "61Ni", "quadrupole_coupling_size_MHz": 4.85, "highest_NQR_line_MHz": 2.43}, "Ir": {"Vzz_1e21_V_per_m2": 0.0}}}, "structure": {"cell": {"a": 6.568}, "sites": [["Ti", "4a", 0, 0, 0], ["Ni", "16e", 0.6242, 0.6242, 0.6242], ["Ir", "4c", 0.25, 0.25, 0.25]], "relaxed_in": "r²SCAN", "starting_structure": "a calculated one from the Alexandria database"}, "ground_state": {"method": "r²SCAN", "program": "our DFT code", "energy_above_hull_meV_per_atom": 82, "magnetic_order": "ferrimagnetic"}, "notes_on_the_results": {"notes": ["Among the atoms of Ni, Vzz lies along 4 different directions.", "By Löwdin's projections, Ni's d orbitals hold 8.81 electrons, and dxy + dx²−y² − (dxz + dyz)/2 − dz² is +0.08, with z along the axis of Vzz. These counts move charge from anions to cations, so they compare only between sites with like neighbours, and to about 0.03 electron. A positive imbalance makes Vzz more positive, but uneven p orbitals, which aren't counted, often outweigh it.", "The remaining notes are on the crystal's structure and ground state.", "DFT often gives a metal weak moments that the real one lacks, so this one's may not be real."]}, "run_times": {"this_property": ["Our DFT code, r²SCAN single point with electric field gradients (6 atoms, 18×18×18 k-mesh, spin-polarised): 40 s on 16 vCPUs (Intel Xeon).", "Our DFT code, r²SCAN single point with electric field gradients (6 atoms, 14×14×14 k-mesh, spin-polarised): 1.7 min on 4 vCPUs (Intel Xeon).", "Our DFT code, r²SCAN single point (6 atoms, 11×11×11 k-mesh, spin-polarised): 62 s on 4 vCPUs (Intel Xeon).", "Together these used 22 vCPU-minutes."]}}